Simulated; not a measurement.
{"formula": "TlSrTeBr", "space_group": "R3m", "property": "refractive index and optical absorption", "method": {"name": "r²SCAN+rVV10 by independent particles, moved to HSE06's gap, without excitons, local fields, phonons or spin–orbit coupling", "program": "dft", "known_error": "In our tests on 54 crystals with direct gaps over 1.2 eV, it missed the refractive index measured below the gap by 3% on average, while Abbe numbers were about a quarter too high, and absorption near the edge was often only half the measured."}, "notes": ["Local fields would lower the index and the absorption most for light polarised perpendicular to its layers. In our tests on four layered semiconductors, that index less the one within the layers was 0.2 to 0.6 too high, so a large birefringence may be half the real one, and a small one many times too small or of the wrong sign. If p, d or f levels of Tl and Te form a band edge, spin–orbit coupling mixes them, which can shrink the spread between polarisations.", "The onsets share the error of HSE06's gap. In our tests on ten halides of Tl or Pb, HSE06 without spin–orbit coupling missed the measured gap by 0.3 eV on average, either way.", "In our tests on five halides of Tl or Pb, HSE06's gap with the coupling was 0.4 to 1.0 eV narrower than the measured one.", "Coordinates of k are in the reciprocal axes of the conventional cell.", "The remaining notes are on the crystal's structure and ground state.", "Without spin–orbit coupling, the gap in r²SCAN+rVV10 of a halide of Tl or Pb is typically about 10% too narrow.", "With spin–orbit coupling a gap in r²SCAN+rVV10 is usually too narrow, so it needn't be nearer the real one than the gap without."], "caution": "Some of these results are doubtful; see the notes after them.", "structure": {"cell": {"a": 4.633, "c": 23.907}, "sites": [["Tl", "3a", 0, 0, 0], ["Sr", "3a", 0, 0, 0.4903], ["Te", "3a", 0, 0, 0.7454], ["Br", "3a", 0, 0, 0.2253]], "relaxed_in": "r²SCAN+rVV10", "starting_structure": "a calculated one from the Alexandria database"}, "values": {"refractive_index_at_long_wavelengths": 2.34, "electronic_permittivity": 5.45, "refractive_index_at_589_nm": 2.52, "refractive_index_at_589_nm_by_polarisation": {"across c": 2.53, "along c": 2.49}, "birefringence_at_long_wavelengths": 0.024, "birefringence_at_589_nm": 0.042, "abbe_number": null, "onset_of_direct_absorption_at_1_per_μm_eV": 2.96, "onset_above_band_gap_eV": 0.25, "onset_of_direct_absorption_at_10_per_μm_eV": 3.44, "direct_absorption_at_589_nm_per_μm": 0, "efficiency_of_an_ideal_solar_cell_0.5_μm_thick_by_direct_absorption_percent": 5.7}, "ground_state": {"method": "r²SCAN+rVV10", "program": "dft", "energy_above_hull_meV_per_atom": 47, "magnetic_order": "none"}, "notes_on_the_results": {"notes": ["Every transition is moved up by 0.29 eV, which makes the least direct gap 2.71 eV, as in HSE06. That is also its band gap.", "The transition across r²SCAN+rVV10's least direct gap, at the zone-boundary point k = (0, 0, 1.5), is allowed: its Kane energy 2|p|²/m is 1.59 eV, as a mean over polarisations (0.00 across c and 4.8 along c).", "Some polarisation reaches 1 per μm at 2.75 eV, and at 3.14 eV all of them do, a spread of 0.39 eV. By axis, it is first reached at 3.14 eV across c and 2.75 eV along c.", "Up to 10 eV, the mean ε₂, smoothed by 0.1 eV, has peaks of 14 at 5.0 eV and 3.1 at 7.8 eV.", "The mean index rises by 0.1672 from 656 to 486 nm, for an Abbe number of 9.1, which doesn't count, since the crystal absorbs at or near those wavelengths.", "Sunlight (AM1.5G) offers 3.9 mA/cm² above the band gap of 2.71 eV, of which a film 500 nm thick on a mirror, with no reflection at its front, absorbs 2.6. With only the radiative loss of a perfect absorber with that gap, a film's efficiency would be 5.7%.", "Spin–orbit coupling, which is left out, narrows the least direct gap by 0.26 eV, and may move the onsets by as much."]}, "run_times": {"this_property": ["HSE06 single point with band energies (4 atoms, 64 k-points, bands at 3 k-points): 8 s on 16 vCPUs (AMD EPYC).", "r²SCAN+rVV10 single point with independent-particle optics (4 atoms, 108 k-points, 54 bands, k·p interpolation between the k-points): 26 s on 4 vCPUs (Intel Xeon).", "r²SCAN+rVV10 single point with independent-particle optics (4 atoms, 108 k-points, 1 k-point for the optics, 15 empty bands): 17 s on 4 vCPUs (Intel Xeon).", "Together these used 5.0 vCPU-minutes."]}}